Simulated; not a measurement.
{"material": "amorphous Si₂₄Se₇₆", "nominal_atomic_percent": {"Se": 76.0, "Si": 24.0}, "how_its_cells_were_made": "A learned potential (a NEP) cooled 6 melts of about 100 atoms (starting temperature 1200 K) at 0.7 K/ps, under 0.3 GPa, and another, PET-MAD, annealed them. VASP, in r²SCAN+rVV10 without spin, then relaxed each glass's atoms and volume at 0 K. The melts were cooled under a load, which was chosen to bring six trial glasses near their measured densities. So fast a quench leaves more disorder than a real glass has, and the composition may really crystallise or unmix.", "cell": "Number 2 of 6. One cell's values scatter about the glass's.", "atoms_in_the_cell": {"Se": 76, "Si": 24}, "structure": {"method": "A learned potential's quench, last relaxed in r²SCAN+rVV10 by our DFT code.", "cubic_cell_side_angstrom": 14.764, "positions_angstrom": {"Se": [[11.28, 10.9, 10.18], [3.17, 6.31, 7.12], [1.74, 10.61, 7.37], [8.67, 8.36, 8.55], [6.9, 7.54, 9.91], [8.3, 11.8, 1.9], [3.74, 6.27, 3.43], [12.56, 6.49, 3.95], [3.88, 9.9, 11.4], [9.62, 14.02, 4.93], [1.19, 8.2, 4.53], [6.85, 8.48, 13.54], [4.68, 9.12, 2.54], [2.22, 5.8, 10.46], [11.57, 3.67, 10.73], [5.2, 9.31, 4.83], [2.76, 0.31, 6.87], [3.99, 2.48, 13.11], [0.47, 0.32, 3.27], [4.43, 13.3, 13.03], [4.2, 4.27, 7.41], [7.82, 10.94, 10.93], [10.63, 6.21, 7.91], [10.79, 2.61, 3.82], [6.89, 6.01, 1.68], [7.56, 5.13, 12.75], [9.75, 2.14, 10.71], [7.41, 8.76, 5.13], [12.67, 14.3, 10.63], [5.28, 11.24, 1.59], [7.73, 0.72, 2.38], [7.26, 6.42, 5.88], [0.81, 9.2, 9.0], [5.7, 2.49, 14.74], [11.7, 1.35, 7.69], [12.7, 7.49, 0.11], [1.37, 12.6, 0.62], [0.75, 14.25, 7.84], [5.9, 1.28, 8.7], [4.55, 12.6, 9.18], [2.71, 0.8, 10.51], [0.84, 5.87, 6.97], [4.02, 14.61, 2.33], [13.18, 8.98, 6.57], [14.37, 1.03, 14.15], [4.14, 6.01, 14.27], [1.49, 8.15, 0.83], [6.24, 12.88, 4.87], [9.29, 4.23, 2.89], [10.11, 7.86, 11.87], [9.88, 8.55, 2.26], [13.54, 6.36, 10.16], [6.49, 0.53, 10.9], [13.37, 10.09, 2.89], [9.24, 13.77, 8.97], [2.62, 11.93, 4.12], [13.26, 13.98, 2.5], [4.44, 3.07, 1.87], [0.44, 5.07, 2.15], [4.39, 3.45, 5.12], [10.68, 12.11, 1.62], [1.28, 12.24, 11.23], [13.06, 12.37, 13.74], [10.6, 5.08, 1.13], [0.4, 5.13, 13.41], [10.86, 8.95, 6.2], [0.03, 2.94, 9.15], [5.64, 1.56, 5.54], [12.02, 1.19, 14.0], [0.16, 12.25, 6.81], [12.45, 4.86, 7.1], [0.41, 8.77, 12.48], [10.47, 11.01, 5.12], [7.83, 2.52, 5.77], [9.42, 5.75, 5.77], [9.66, 13.42, 12.76]], "Si": [[2.0, 13.55, 2.59], [4.72, 5.32, 1.59], [12.55, 3.21, 8.7], [11.85, 14.05, 12.75], [4.61, 12.62, 3.29], [8.97, 1.32, 4.19], [1.66, 6.91, 2.71], [6.39, 6.38, 14.25], [0.47, 6.62, 11.67], [7.96, 13.47, 3.45], [0.46, 5.2, 9.11], [13.68, 8.42, 4.41], [3.58, 12.17, 11.21], [1.64, 10.01, 10.97], [4.46, 0.57, 11.95], [11.1, 10.36, 3.02], [7.93, 7.23, 11.95], [11.51, 6.99, 2.0], [14.75, 6.48, 0.41], [10.85, 0.49, 9.62], [9.51, 9.49, 10.39], [14.19, 13.75, 0.4], [9.59, 12.36, 10.73], [3.98, 0.01, 8.78]]}}, "density": {"method": "The volume that VASP's r²SCAN+rVV10 gave after the learned potential's quench.", "known_error": "It was about 4% under the measured density in 32 chalcogenide glasses and films.", "g_per_cm3": 3.44}, "thermal_conductivity": {"method": "Calculated by the harmonic theory of Allen and Feldman, in r²SCAN+rVV10 without spin, by our plane-wave PAW DFT code. That relaxed the cell's atoms again at its volume, to 0.003 eV/Å, and found its force constants by perturbation theory, at 300 eV and Γ. They were interpolated to 4×4×4 wavevectors, with the long-ranged forces of the Born charges. A mode's diffusivity sums its couplings to the others by the heat flux, and we gave that sum's delta function a Gaussian's standard deviation of 0.44 meV, which is four spacings of the lower half of the modes. The modes have Bose–Einstein statistics, and the structure is frozen at every temperature. Anharmonicity, the long free paths of sound waves, any electrons' heat and a film's interfaces are left out.", "known_error": "It usually reads low, and it failed its check on changes. For about 35 chalcogenide glasses and films at room temperature, it gave a median of about 0.75 of the measured value, and 0.6 to 1.15 for eight in ten. Most bulk selenides read about 0.7, as did Ge₂Sb₂Te₅, the best-measured film, while one laboratory's films and two Te-rich glasses mostly read high. It followed the changes among bulk Ge–Ga–Se glasses, but among like tellurides it did worse than assuming none. Other temperatures are unchecked, and many such glasses soften or crystallise below 600 K.", "at_300_k_w_per_m_k": 0.136, "along_x_y_and_z_at_300_k_w_per_m_k": [0.135, 0.154, 0.119], "by_temperature_w_per_m_k": {"100 K": 0.114, "150 K": 0.124, "200 K": 0.13, "250 K": 0.134, "300 K": 0.136, "400 K": 0.139, "500 K": 0.14, "600 K": 0.141}}, "dielectric_response": {"method": "Perturbation theory in r²SCAN+rVV10 by our DFT code, on one shifted k-point, with the ions' part from the harmonic modes at Γ. One soft mode can dominate that part in a cell.", "known_error": "These weren't checked against measurements, and defect levels in a quenched cell's gap can inflate them. In 99 chalcogenide cells the electronic constant was a median 6% above that of a method in VASP, and the static one 9%.", "electronic_dielectric_constant": 4.97, "static_dielectric_constant": 6.37, "mean_born_charges_e": {"Se": -0.7, "Si": 2.23}}, "run_times": ["r²SCAN+rVV10 relaxation, perturbation theory with a field and Allen–Feldman sums in our DFT code (100 atoms): 976 s on 16 vCPUs (AMD EPYC)."]}